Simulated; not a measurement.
{"formula": "CaSn2O5", "space_group": "Cmcm", "property": "Mössbauer parameters", "of": {"nucleus": "119Sn"}, "method": {"name": "r²SCAN", "program": "dft", "known_error": "In our tests its isomer shifts missed 27 measured ones by 0.12 mm/s on average, and its splittings were typically a quarter off, and too large for tin(II)."}, "notes": ["The parameters are for atoms at rest. Velocities are for the γ ray of 23.87 keV. The splitting has the sign of eQVzz, for the excited level's tabulated quadrupole moment Q of −132 mb (Stone, IAEA, INDC(NDS)-0833, 2021).", "The isomer shift is against CaSnO₃ or SnO₂, from the density at the nucleus by a straight line that is fitted to the measured shifts of 27 sites. How well it ranks similar crystals hasn't been tested.", "Spin–orbit coupling is left out, which can move the gradients at and beside Sn. In our tests it moved some heavy elements' by next to nothing, and Bi's in Bi₂Se₃ by over half.", "Where the asymmetry is near 1, the signs and Vzz's axis say little.", "The remaining notes are on the crystal's structure and ground state.", "The gap of an oxide of Zn, Cd, In or tetravalent Sn in r²SCAN is often half the real one."], "values": {"sites": {"Sn": {"isomer_shift_mm_per_s": 0.19, "quadrupole_splitting_mm_per_s": -0.4, "Vzz_1e21_V_per_m2": 4.32, "asymmetry": 0.89, "Vzz_axis": "along a"}}}, "structure": {"cell": {"a": 3.946, "b": 10.77, "c": 10.73}, "sites": [["Ca", "4c", 0, 0.1931, 0.25], ["Sn", "8f", 0, 0.1321, 0.5629], ["O", "4c", 0, 0.8034, 0.25], ["O", "8f", 0, 0.0475, 0.1088], ["O", "8f", 0, 0.3068, 0.0524]], "relaxed_in": "r²SCAN", "starting_structure": "a calculated one from the Alexandria database"}, "ground_state": {"method": "r²SCAN", "program": "dft", "energy_above_hull_meV_per_atom": 98, "magnetic_order": "none"}, "notes_on_the_results": {"notes": ["By Löwdin's projections, Sn's valence shell holds 0.83 s and 1.44 p electrons, of which the p orbital along the axis of Vzz holds 0.49 electrons, and the two across it 0.48 each on average. These counts move charge from anions to cations, so they compare only between sites with like neighbours, and to about 0.03 electron. In our tests an imbalance of under 0.2 electron followed the gradient poorly. In a few test crystals an s electron was worth about +3.6 mm/s of shift, and a p electron −0.4.", "The remaining notes are on the crystal's structure and ground state.", "Another structure of this formula, one built by analogy in space group P-1, lies 29 meV per atom below the crystal."]}, "run_times": {"this_property": ["r²SCAN single point with electric field gradients (16 atoms, 180 k-points): 16 s on 4 vCPUs (AMD EPYC).", "r²SCAN single point (16 atoms, 180 k-points): 24 s on 4 vCPUs (AMD EPYC).", "Together these used 2.7 vCPU-minutes."]}}